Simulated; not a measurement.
{"formula": "Cr3Ir7", "space_group": "C2/m", "property": "orbital make-up of the electronic states", "method": {"name": "r²SCAN, with Löwdin's projections of the states", "program": "our DFT code", "known_error": "In our tests on 61 crystals, our DFT code and VASP agreed within 0.05 eV on a centre and 1 point on a share nine times in ten, but another choice of orbitals often changes a share by 10 to 60% of itself, and typically moves a centre by 0.1 eV, or by 0.3 for an early metal's d and 0.7 for a metal's p."}, "notes": ["Our DFT code projects the states on free atoms' orbitals, made orthogonal by Löwdin's method, and our own script averages over energy, so counts and shares are approximate.", "A shell's centre is the mean energy of the middle 80% of its filled states, over all its element's atoms, and its marks are the means around their 10% and 90% points. Its count includes its share of the bonds, so a formally empty shell has one too.", "Energies are from the Fermi level, and states are counted down to −12 eV, or −17 for Cr 3d. A shell may have gaps between its marks, so its centre is a mean and needn't be a level. Weight in a distant band can pull a mark far out, and the centre too.", "Densities of states are of both spins, and are converged to about 5%, except beside narrow peaks and in dips. Those at the Fermi level are averaged over about 0.1 eV, so beside a steep edge they take in its tail.", "The rest of the states lies in shells that aren't named, such as most elements' outer s, or in no orbital, as between the atoms. Most metals' empty p shells aren't projected on, so their neighbours' counts and shares take in part of that weight.", "These states are calculated without spin–orbit coupling, which would split Ir 5d.", "The remaining notes are on the crystal's structure and ground state.", "r²SCAN puts the magnetic metals Cr, Fe and Co too low in energy beside many of their compounds, so one that has been made can seem unstable, most of all where that element is among its competing phases.", "r²SCAN can give a metal moments that are too large, or that the real one lacks, and can choose the wrong order."], "values": {"filled_shells": {"Cr 3d": {"electrons_per_atom": 5.0, "centre_eV": -2.34, "lower_mark_eV": -5.5, "upper_mark_eV": -0.6}, "Ir 5d": {"electrons_per_atom": 7.9, "centre_eV": -3.68, "lower_mark_eV": -6.3, "upper_mark_eV": -1.0}}, "states_at_the_fermi_level_per_eV_per_atom": 0.64, "mean_states_per_eV_per_atom_in_ranges_from_the_fermi_level": {"−1.5 to 0 eV": 1.06, "−0.3 to 0 eV": 0.76, "0 to 0.3 eV": 0.65, "0 to 1.5 eV": 0.78}, "shares_at_the_fermi_level_percent": {"Ir 5d": 62, "Cr 3d": 29, "the rest": 9}, "states_at_the_fermi_level_per_eV_per_atom_of_its_element": {"Cr 3d": 0.62, "Ir 5d": 0.57}}, "structure": {"cell": {"a": 13.75, "b": 3.814, "c": 5.376, "beta": 101.77}, "sites": [["Cr", "2a", 0, 0, 0], ["Cr", "4i", 0.196, 0, 0.6021], ["Ir", "2c", 0, 0, 0.5], ["Ir", "4i", 0.2015, 0, 0.1051], ["Ir", "4i", 0.3986, 0, 0.6985], ["Ir", "4i", 0.4002, 0, 0.1991]], "relaxed_in": "r²SCAN", "starting_structure": "a calculated one from the Alexandria database"}, "ground_state": {"method": "r²SCAN", "program": "our DFT code", "energy_above_hull_meV_per_atom": 9, "magnetic_order": "antiferromagnetic"}, "notes_on_the_results": {"notes": ["Within 1.5 eV of the Fermi level the density of states, per eV and atom and averaged over about 0.1 eV, is highest (1.33) at −1.05 eV. Within 1.5 eV of the Fermi level it is lowest (0.61) at +0.10 eV."]}, "run_times": {"this_property": ["Our DFT code, r²SCAN single point with density of states (20 atoms, 189 k-points, 1,105-point k-mesh for the density of states, spin-polarised): 2.8 min on 16 vCPUs (AMD EPYC)."]}}